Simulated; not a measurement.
{"formula": "NaBa3NpO6", "space_group": "R-3c", "property": "relaxed structure and formation energy", "method": {"name": "r²SCAN+U (U = 1 eV on Np)", "program": "dft", "known_error": "On 18 oxides and halides of Np and Pu in our tests, each left out of the fit of its elements' energies, it missed measured formation enthalpies by 0.04 eV per atom on average, but, partly against estimated enthalpies, it put some halides 0.05 to 0.27 too low."}, "notes": ["A learned potential took the relaxation's first steps, and DFT finished it. No distortion of lower symmetry was looked for, except any that an order of spins or orbitals brings, so the crystal may be unstable against one.", "The values with spin–orbit coupling rest on a further run, with no atom moved and the spins started along c. All the others leave it out.", "The hull is built from a list of measured and predicted phases of these elements, in the same method. Most of those were relaxed by a learned potential and then loosely by DFT, which in a few left the potential's cell as it was.", "The energies of the metals with a U, and of O₂, F₂ and Cl₂, each have a shift that is fitted to measured formation enthalpies.", "The formation energy is relative to bcc Na, bcc Ba, Np's fitted energy and O₂'s fitted energy.", "Our list of phases has no other structure of this formula, so none was compared.", "The moments on neptunium are the spins alone, without the orbital moment, which opposes the spin and is usually as large or larger. The real moments on neptunium, and their order, may be quite different, or they may vanish.", "Neptunium has no stable isotope, so this crystal is radioactive.", "The formation energy isn't corrected for spin–orbit coupling.", "In our tests on NpO₂ and PuO₂, the gap in r²SCAN+U was 0.9 to 1.4 eV too narrow (against the measured gaps in McCleskey et al., J. Appl. Phys. 113, 013515, 2013).", "With spin–orbit coupling a gap in r²SCAN+U is usually too narrow, so it needn't be nearer the real one than the gap without.", "r²SCAN+U can choose the wrong magnetic order, or give one to a crystal that really has none."], "caution": "Some of these results are doubtful; see the notes after them.", "values": {"formation_energy_eV_per_atom": -2.995, "energy_above_hull_meV_per_atom": 0, "band_gap_eV": 1.61, "gap_is_direct": false, "least_direct_gap_eV": 1.71, "density_g_per_cm3": 6.5, "volume_Å3_per_atom": 17.83, "magnetic_order": "ferromagnetic", "kind_of_order_is_decided_in_this_method": false, "net_moment_μB_per_formula_unit": 2.0, "band_gap_with_spin_orbit_eV": 1.35, "dimensions_of_bonding": 3, "is_polar": false, "nearest_neighbours_Å": {"Np–O": 2.16, "Na–O": 2.51, "Ba–O": 2.64}, "neighbours": {"Na": "6 O at 2.51 Å [distorted NaO₆ trigonal prism]", "Ba": "8 O at 2.64 to 3.16 Å", "Np": "6 O at 2.16 Å [NpO₆ octahedron]", "O": "1 Np at 2.16 Å, 1 Na at 2.51 Å and 4 Ba at 2.64 to 3.16 Å"}, "shortest_distances_of_other_pairs_Å": {"Na–Np": 3.05, "Ba–Np": 3.59, "Na–Ba": 3.66}, "lowest_mixture_of_other_formulas": [{"formula": "BaO", "space_group": "Fm-3m", "share_of_atoms": 0.303, "formation_energy_eV_per_atom": -2.833, "structure_is_from": "the Materials Project"}, {"formula": "Ba3NpO6", "space_group": "P2_1/c", "share_of_atoms": 0.303, "formation_energy_eV_per_atom": -3.19, "structure_is_from": "our own calculations"}, {"formula": "Na3NpO4", "space_group": "Fmmm", "share_of_atoms": 0.242, "formation_energy_eV_per_atom": -2.529}, {"formula": "BaNpO3", "space_group": "Pnma", "share_of_atoms": 0.151, "formation_energy_eV_per_atom": -3.444, "structure_is_by_analogy": true}], "energy_above_that_mixture_meV_per_atom": -35}, "structure": {"cell": {"a": 10.553, "c": 12.201}, "sites": [["Na", "6a", 0, 0, 0.25], ["Ba", "18e", 0.3472, 0, 0.25], ["Np", "6b", 0, 0, 0], ["O", "36f", 0.0254, 0.1774, 0.3971]], "relaxed_in": "r²SCAN+U (U = 1 eV on Np)", "before_relaxation": {"source": "a guess, made by putting other elements into another crystal's structure, and relaxing or resizing it with learned potentials", "space_group": "R-3c", "cell": {"a": 10.549, "c": 12.192}, "sites": [["Na", "6a", 0, 0, 0.25], ["Ba", "18e", 0.3467, 0, 0.25], ["Np", "6b", 0, 0, 0], ["O", "36f", 0.0282, 0.1783, 0.3986]]}}, "notes_on_the_results": {"notes": ["The lowest orders that were compared lie within 1 meV per magnetic atom of each other, so in this method the crystal would order only below about 10 K, if at all, unless other pairs of spins couple more strongly.", "Through its 6 O, Na shares faces with 2 Np, edges with 9 Ba, and corners with 6 Ba. Through its 8 O, Ba shares faces with 4 Ba and 2 Np, edges with 3 Na and 4 Ba, and corners with 2 Na, 4 Ba and 2 Np. Through its 6 O, Np shares faces with 2 Na and 6 Ba, and corners with 6 Ba.", "The relaxed crystal is itself among the listed phases, one built by analogy with a form of NaBa₃NbO₆.", "The magnetic order is undecided, since the lowest states are too close to rank with confidence.", "The gap depends on the order: in r²SCAN+U and on the same k-points, another state, with opposed spins and no net moment, has a gap that is 0.18 eV wider.", "Occupations of the f shells' natural orbitals, out of 1 for each spin, with U = 1 eV on Np: Np, majority 1.00, 0.99, 0.30 × 2, 0.20, 0.10 × 2 and minority 0.18 × 3, 0.08 × 2, 0.06, 0.00. These 5f orbitals are found without spin–orbit coupling, which would mix them, so the real states are combinations of them.", "The electrons with a U may settle in several states, and this is the lowest that a search found in this cell.", "The band gap is indirect, from Γ to the zone-boundary point k = (0.5, 0.5, 0). Both edges of the gap belong to the majority spin. The least direct gap within one spin lies at the zone-boundary point k = (0.5, 0.5, 0). Here k is in the reciprocal axes of the conventional cell."]}, "run_times": {"relaxation_and_ground_state": ["The learned potential PET-OMat, first guess at the structure, which DFT may not use (22 atoms): 9 s on 4 vCPUs (AMD EPYC).", "r²SCAN+U single point, 8 runs: from 12 s (22 atoms, 3×3×3 k-mesh, light settings) to 58 s (22 atoms, 3×3×3 k-mesh, spin-polarised, light settings) on 4 vCPUs, summing to 4.8 min.", "r²SCAN+U single point, 6 runs (spin-polarised): from 24 s (44 atoms, 8 k-points, light settings) to 76 s (22 atoms, 32 k-points) on 16 vCPUs, summing to 3.9 min.", "r²SCAN+U search for the lowest filling of the orbitals, 2 runs (22 atoms, 2×2×2 k-mesh, spin-polarised, light settings): 49 s to 5.6 min each on 4 vCPUs (Intel Xeon).", "r²SCAN+U relaxation (22 atoms, 32 k-points, spin-polarised, 6 steps): 90 s on 16 vCPUs (Intel Xeon).", "r²SCAN+U single point with band energies, 3 runs (22 atoms, spin-polarised): from 14 s (3×3×3 k-mesh, bands at 11 k-points) to 45 s (108 k-points, bands at 24 k-points) on 16 vCPUs, summing to 87 s.", "r²SCAN+U+SOC single point with band energies, 2 runs (22 atoms, 3×3×3 k-mesh): 75 s (bands at 11 k-points) and 18 min (with a search for the band edges over many further k-points) on 16 vCPUs.", "Together these used 7.8 vCPU-hours."]}}